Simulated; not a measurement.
{"formula": "BaCu3InS4", "space_group": "Ama2", "property": "core-level shift in X-ray photoemission", "of": {"line": "In 3d", "reference": "indium, in space group 139"}, "method": {"name": "r²SCAN without spin–orbit coupling, with a core electron taken out of one atom in a supercell of 54 atoms, and the valence electrons relaxed (ΔSCF). Our own script subtracts the reference crystal's result", "program": "VASP 6.6.1, with our DFT code and pydefect 0.10.1 for a charged supercell's images", "known_error": "In our tests on 31 lines of mostly covalent crystals with a gap and no oxygen or halogen, it missed the measured shifts by 0.3 eV on average, usually too high, and by about 0.9 in diamond, AlN and ZnS, while in ionic oxides most shifts were about 1 eV too high."}, "notes": ["The hole leaves the supercell charged. The screening part includes a correction of +0.28 eV for its periodic images, with the electrons' permittivity of 7.1 to 7.2 that our DFT code gives in r²SCAN.", "Counted from the valence band's top, as the known error's measurements of such crystals are too, a shift tells as much of that top as of the atom's charge. Counted from the Fermi level, as most spectra are, the line would lie higher by up to that top's real distance from the conduction band. The top is r²SCAN's, whose error differs between kinds of state, so a small shift between two crystals with unlike tops may be the functional's.", "A positive shift is a higher binding energy than the reference's. The initial-state part is from the level's depth in the ground state, and the screening part is positive where the hole is screened less well than in the reference. Satellites, vibrations and surfaces are left out.", "The level's depth is from the crystal's own cell, and the screening part from two runs of the supercell with the same settings, with the hole and without. There the hole's atom is a species of its own, and the others may have softer PAW files.", "The reference was calculated at its measured structure.", "The remaining notes are on the crystal's structure and ground state.", "r²SCAN puts Cu's and Ag's filled d levels too high, so such a compound's gap is typically 0.6 to 1.1 eV too narrow, and can close."], "values": {"binding_energy_from_the_valence_band_top_eV": 444.76, "binding_energy_shift_eV": 0.86, "initial_state_part_eV": 0.05, "screening_part_eV": 0.81, "counted_from": "the valence band's top", "reference_counted_from": "the Fermi level"}, "structure": {"cell": {"a": 10.557, "b": 10.763, "c": 6.684}, "sites": [["Ba", "4a", 0, 0, 0], ["Cu", "4b", 0.25, 0.1126, 0.2976], ["Cu", "8c", 0.1234, 0.2136, 0.5879], ["In", "4b", 0.25, 0.3653, 0.0888], ["S", "4b", 0.25, 0.0754, 0.7508], ["S", "4b", 0.25, 0.4056, 0.7296], ["S", "8c", 0.0738, 0.248, 0.2547]], "relaxed_in": "r²SCAN", "starting_structure": "a calculated one from the Open Quantum Materials Database"}, "ground_state": {"method": "r²SCAN", "program": "our DFT code", "energy_above_hull_meV_per_atom": 12, "magnetic_order": "none"}, "run_times": {"this_property": ["Our DFT code, r²SCAN DFPT permittivity and Born charges with their ground state (18 atoms, 96 k-points, further k-points of its own for the field's response): 2.3 min on 16 vCPUs (AMD EPYC).", "pydefect, image-charge correction: 1 s on 4 vCPUs (Intel Xeon).", "Its runs, timed or not, include those on its reference."]}}